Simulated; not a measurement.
{"formula": "CuSCN", "space_group": "P6_3mc", "property": "point defect", "of": {"defect": "S vacancy"}, "method": {"name": "HSE06 supercell at one k-point, with the atoms held where r²SCAN left them after a search in PBEsol, and corrected for its size", "program": "VASP 6.6.1, with our DFT code for the band gap and the permittivities, and pydefect 0.10.1 for the correction", "known_error": "Seven anion vacancies' levels were 0.5 eV from measured ones on average."}, "notes": ["Charges from +2 to 0 were calculated, in a supercell of 56 atoms whose images lie 10.0 Å apart. There, at one mean-value k-point, away from Γ, VASP relaxed four defect structures with PBEsol, and then, with r²SCAN, the best at each charge that the defect held. A relaxation stops, often at its first step in the second functional, once it is predicted to gain under 4 meV more in the first or 8 meV in the second, and that gain is counted. One that runs out of steps may have up to 50 meV left. The size correction (after Kumagai and Oba) uses a static permittivity of 4.8 to 6.4 by axis.", "VASP then ran HSE06 on one of the defect's structures and on the perfect cell, with the atoms held. Those are the states that were stable in r²SCAN or might become so, and the hybrid hasn't tested any other charge. The valence-band top is the perfect cell's highest level, moved by r²SCAN's step from its k-point to the true top, and the gap of 3.2 eV is HSE06's by our DFT code.", "The remaining notes are on the crystal's structure and ground state.", "r²SCAN puts Cu's and Ag's filled d levels too high, so such a compound's gap is typically 0.6 to 1.1 eV too narrow, and can close."], "caution": "Some of these results are doubtful; see the notes after them.", "structure": {"cell": {"a": 3.789, "c": 10.915}, "sites": [["Cu", "2b", "1/3", "2/3", 0], ["C", "2b", "1/3", "2/3", 0.2793], ["N", "2b", "1/3", "2/3", 0.1726], ["S", "2b", "1/3", "2/3", 0.4315]], "relaxed_in": "r²SCAN", "starting_structure": "a calculated one from the Materials Project"}, "values": {"host_band_gap_eV": 3.2, "stable_charges": null, "transition_levels": null}, "ground_state": {"method": "r²SCAN", "program": "our DFT code", "energy_above_hull_meV_per_atom": 286, "magnetic_order": "none"}, "notes_on_the_results": {"notes": ["The study in r²SCAN has these doubts. A separate search, for the crystal's doping limits, found this defect lower, with a formation energy at the valence-band top of 3.38 eV at a charge of −1 and 6.03 eV at −2. So which charges are stable isn't settled, nor is any level or energy that this undercuts. The hybrid ran only on its structures, so a level beside a charge of −1 and −2 isn't settled here either.", "The defect seems to be neutral at every Fermi level, with no level found in the gap. No positive state was found to be stable in the gap. No negative state was found to be stable in the gap.", "Counting from the valence-band top, the study from r²SCAN's energies, in the same gap, has no level in the gap.", "At a charge of 0, its nearest C (at first 1.66 Å away) moves about 0.15 Å inwards.", "No run was made at a negative charge, since the search stops where PBEsol shows no level of the defect's own for more electrons, so such a state isn't ruled out.", "HSE06 often makes so wide a gap too narrow, by a few tenths of an eV or, in the widest, by over 2 eV, so levels may lie further from one edge or both than is given, and one just inside the true gap may be missed."]}, "run_times": {"this_property": ["Our DFT code, r²SCAN single point (8 atoms, 108 k-points): 6 s on 4 vCPUs (Intel Xeon 6975P-C).", "Our DFT code, HSE06 single point with band energies (8 atoms, 108 k-points, bands at 2 k-points): 28 s on 16 vCPUs (AMD EPYC).", "Our DFT code, r²SCAN single point with band energies (8 atoms, 192 k-points, bands at 4 k-points): 6 s on 4 vCPUs (Intel Xeon 6975P-C).", "Our DFT code, r²SCAN DFPT Γ-point phonons, permittivity and Born charges with their ground state (8 atoms, 147 k-points, further k-points of its own for the field's response): 1.9 min on 4 vCPUs (Intel Xeon Platinum 8259CL).", "pydefect, finite-size charge corrections, 3 runs: 2 s each on 4 vCPUs, summing to 6 s.", "Its runs, timed or not, include those on the perfect crystal, and the semilocal search for the defect's structures."]}}